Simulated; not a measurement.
{"formula": "In2GaNpBr6", "space_group": "R3", "property": "magnetic ground state among collinear orders", "method": {"name": "r²SCAN+rVV10", "program": "dft", "known_error": "On compounds of Ce, Yb and the actinides in our tests, it told rightly whether a magnet has a net moment or is an antiferromagnet in 29 of 41, and gave moments to 30 of 43 that have no magnetic order."}, "notes": ["The moments are spins alone, and a site's is that within a sphere whose radius is about 0.4 of its atom's shortest bond.", "The values with spin–orbit coupling rest on a further run, with no atom moved and the spins started along c. All the others leave it out. A small change in an actinide's spin doesn't show that the coupling matters little.", "A partly filled 5f shell has several states in r²SCAN, and a calculation can end in one that is up to 0.1 eV per atom above the lowest, with another gap and another ranking of the magnetic orders.", "The moments on neptunium are the spins alone, without the orbital moment, which opposes the spin and is usually as large or larger. The real moments on neptunium, and their order, may be quite different, or they may vanish.", "r²SCAN puts the filled 5f levels of neptunium too high and the empty ones too low, so the real gap may be much wider than r²SCAN's, as it was by 1.5 to 2 eV in our tests of three dioxides."], "caution": "Some of these results are doubtful; see the notes after them.", "structure": {"cell": {"a": 8.157, "c": 18.418}, "sites": [["In", "3a", 0, 0, 0], ["In", "3a", 0, 0, 0.484], ["Ga", "3a", 0, 0, 0.2273], ["Np", "3a", 0, 0, 0.7141], ["Br", "9b", -0.0051, 0.4044, 0.4573], ["Br", "9b", 0.0732, 0.6856, 0.2782]], "relaxed_in": "r²SCAN+rVV10", "starting_structure": "a calculated one from the Alexandria database"}, "values": {"magnetic_order": "ferromagnetic", "kind_of_order_is_decided_in_this_method": false, "net_moment_μB_per_formula_unit": 4.0, "magnetisation_T": 0.13, "site_moments_μB": {"Np": 3.75}, "with_spin_orbit": {"sizes_of_spin_moments_μB": {"Np": 3.62}, "net_spin_moment_μB_per_formula_unit": 3.88}, "without_it_on_the_same_k_points": {"sizes_of_spin_moments_μB": {"Np": 3.75}, "net_spin_moment_μB_per_formula_unit": 4.0}, "list_of_orders": [{"order": "parallel spins", "energy_meV_per_magnetic_atom": 0}, {"order": "spins opposed in 2/3 of the Np–Np pairs at 7.74 Å", "energy_meV_per_magnetic_atom": 0.3}, {"order": "spins opposed in all of the Np–Np pairs at 7.74 Å", "energy_meV_per_magnetic_atom": 0.4}, {"order": "spins opposed in 1/3 of the Np–Np pairs at 7.74 Å", "energy_meV_per_magnetic_atom": 0.5}]}, "ground_state": {"method": "r²SCAN+rVV10", "program": "dft", "energy_above_hull_meV_per_atom": 106}, "notes_on_the_results": {"notes": ["By their coarse meshes of k-points, the list's energies can be several meV off.", "The crystal's relaxation moved far from the starting structure.", "The magnetic order is undecided, since the lowest states are too close to rank with confidence. One of them has opposed spins and no net moment, and the values are for another. The spins lie 7.7 Å or more apart and hardly couple, so they would be paramagnetic at all but the lowest temperatures.", "This is the lowest state found from eight collinear starts. The list's distances and energies, per Np, are from rougher runs with fewer k-points, on the structure relaxed from parallel spins. With the full k-points, and relaxed only where that promised a gain, the best other state lies 0.2 meV per Np higher."]}}